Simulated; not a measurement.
{"formula": "Nb2Se3", "space_group": "P3m1", "property": "electric field gradients and quadrupole couplings", "method": {"name": "r²SCAN+rVV10", "program": "dft", "known_error": "In our tests on 74 crystals, none a known magnet or with a U, 83 quadrupole couplings lay typically 10% from the measured ones, but small ones can be far off, and in four salts with nearly degenerate d orbitals Fe's Mössbauer splittings were mostly 1.6 to 3 times too large."}, "notes": ["The gradients are for atoms at rest. Vzz is the tensor's principal value of largest size. A coupling is the size of eQVzz/h, for the isotope's tabulated quadrupole moment Q (Stone, IAEA, INDC(NDS)-0833, 2021). A site's number counts its element's sites in the structure's order.", "The gradients are those of the magnetic state, whose order, uneven filling of the orbitals or slight distortion can give a site a gradient or an asymmetry that the structure's symmetry forbids. Where it makes a site's atoms differ, the largest is given. An NQR line leaves out the hyperfine field of that order, which would split it."], "caution": "Some of these results are doubtful; see the notes after them.", "structure": {"cell": {"a": 3.438, "c": 9.92}, "sites": [["Nb", "1a", 0, 0, 0], ["Nb", "1a", 0, 0, 0.3509], ["Se", "1b", "1/3", "2/3", 0.1703], ["Se", "1b", "1/3", "2/3", 0.8311], ["Se", "1c", "2/3", "1/3", 0.5179]], "relaxed_in": "r²SCAN+rVV10", "starting_structure": "a calculated one from the Alexandria database"}, "values": {"sites": {"Nb1": {"Vzz_1e21_V_per_m2": -1.5, "asymmetry": 0.0, "Vzz_axis": "along c", "isotope": "93Nb", "quadrupole_coupling_size_MHz": 11.6, "highest_NQR_line_MHz": 1.94}, "Nb2": {"Vzz_1e21_V_per_m2": -4.51, "asymmetry": 0.0, "Vzz_axis": "along c", "isotope": "93Nb", "quadrupole_coupling_size_MHz": 34.9, "highest_NQR_line_MHz": 5.82}, "Se1": {"Vzz_1e21_V_per_m2": 4.06, "asymmetry": 0.0}, "Se2": {"Vzz_1e21_V_per_m2": -8.01, "asymmetry": 0.0}, "Se3": {"Vzz_1e21_V_per_m2": -5.18, "asymmetry": 0.0}}}, "ground_state": {"method": "r²SCAN+rVV10", "program": "dft", "energy_above_hull_meV_per_atom": 94, "magnetic_order": "ferromagnetic", "kind_of_order_is_decided_in_this_method": false}, "notes_on_the_results": {"notes": ["By Löwdin's projections, Nb1's d orbitals hold 4.30 electrons, and dxy + dx²−y² − (dxz + dyz)/2 − dz² is +0.04, with z along the axis of Vzz; Nb2's d orbitals hold 4.31 electrons, and dxy + dx²−y² − (dxz + dyz)/2 − dz² is −0.06, with z along the axis of Vzz. These counts move charge from anions to cations, so they compare only between sites with like neighbours, and to about 0.03 electron. A positive imbalance makes Vzz more positive, but uneven p orbitals, which aren't counted, often outweigh it.", "At Se1, Se2 and Se3, a coarser mesh of k-points may change the gradient by up to a quarter, or by 0.04 × 10²¹ V/m² where it is small.", "The remaining notes are on the crystal's structure and ground state.", "Another structure of this formula, a measured one (COD 2107255) in space group P2_1/m, lies 65 meV per atom below the crystal.", "The magnetic order is undecided, since the lowest states are too close to rank with confidence. DFT often gives a metal weak moments that the real one lacks, so this one's may not be real."]}, "run_times": {"this_property": ["r²SCAN+rVV10 single point with electric field gradients, 2 runs (5 atoms, spin-polarised): 42 s (2,541 k-points) and 1.8 min (4,608 k-points) on 16 vCPUs (AMD EPYC).", "r²SCAN+rVV10 single point (5 atoms, 980 k-points, spin-polarised): 90 s on 4 vCPUs (AMD EPYC).", "Together these used 46 vCPU-minutes."]}}